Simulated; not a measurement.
{"formula": "CaTi(PO4)2", "space_group": "C2/c", "property": "band gap under pressure", "method": {"name": "r²SCAN, from cells of slightly less and more volume with the shape and atoms relaxed, at 0 K", "program": "dft", "known_error": "In our tests of r²SCAN on nine mostly stiff crystals without moments, the gap's dE/d ln V was on average 1.0 eV from the measured one and its dE/dP 7 meV per GPa, though a soft crystal's error per GPa can be many times that."}, "notes": ["The remaining notes are on the crystal's structure and ground state.", "In a wide-gap oxide of Ti, V, Nb, Ta, Mo or W, the gap in r²SCAN is typically 0 to 15% below the measured edge of absorption, by our tests."], "caution": "Some of these results are doubtful; see the notes after them.", "structure": {"cell": {"a": 15.896, "b": 5.19, "c": 7.981, "beta": 117.79}, "sites": [["Ca", "4e", 0, 0.6664, 0.25], ["Ti", "4c", 0.25, 0.25, 0], ["P", "8f", 0.1371, 0.2339, 0.2511], ["O", "8f", 0.0405, 0.2819, 0.0874], ["O", "8f", 0.1385, 0.0269, 0.8477], ["O", "8f", 0.16, 0.4576, 0.3968], ["O", "8f", 0.2181, 0.2265, 0.1979]], "relaxed_in": "r²SCAN", "starting_structure": "a guess, made by putting other elements into another crystal's structure, and relaxing or resizing it with learned potentials"}, "values": {"gap_slope_with_pressure_meV_per_GPa": 7.8, "gap_slope_with_log_volume_eV": -0.56, "least_direct_gap_slope_with_log_volume_eV": -0.4, "hydrostatic_bulk_modulus_GPa": 72.5}, "ground_state": {"method": "r²SCAN", "program": "dft", "energy_above_hull_meV_per_atom": 5, "band_gap_eV": 3.07, "magnetic_order": "none"}, "notes_on_the_results": {"notes": ["With 2% less and more volume (steps of 0.02 in ln V), and the shape and atoms relaxed, the pressure changes by +1.53 and −1.37 GPa, which is a bulk modulus of 72.5 GPa. Each 1% of volume changes a by 0.57%, b by 0.09% and c by 0.40%, and the angles too.", "The r²SCAN gap changes by +11 meV when squeezed and by −11 meV when stretched, so dE/d ln V is −0.56 eV and dE/dP is 7.8 meV per GPa.", "The least direct gap changes by +10 meV when squeezed and by −6 meV when stretched, so its dE/d ln V is −0.40 eV and its dE/dP is 5.6 meV per GPa.", "A slope of under 1 eV in the volume is within the method's error, so even its sign is unsure."]}, "run_times": {"this_property": ["r²SCAN relaxation in a fixed cell, 9 runs (24 atoms, 135 k-points): from 15 s (2 steps) to 34 s (6 steps) on 16 vCPUs (AMD EPYC), summing to 3.6 min.", "r²SCAN single point with band energies, 3 runs (24 atoms, 36 k-points, bands at 51 k-points): 10 to 20 s each on 16 vCPUs (AMD EPYC), summing to 45 s.", "Together these used 70 vCPU-minutes."]}}